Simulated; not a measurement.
{"formula": "SmAlO3", "space_group": "Pnma", "property": "relaxed structure and ground state", "method": {"name": "r²SCAN+rVV10", "program": "our DFT code", "in_general": "The crystal is relaxed with density functional theory in our DFT code, a plane-wave PAW code, using r²SCAN+rVV10, with spin. That is r²SCAN, a meta-GGA functional, with the nonlocal rVV10 term for dispersion forces. DFT starts from a learned potential's guess (PET-MAD or PET-OMat) where that lies near the starting structure, and from the starting structure too where the guess goes far. A few collinear magnetic orders are tried wherever a moment survives, and the relaxation keeps the starting symmetry unless such an order lowers it. All this is at 0 K, for perfectly ordered crystals, without zero-point energy, spin–orbit coupling or a Hubbard U.", "caveats": ["Holding 4f in the core leaves false steps in formation energy. Beyond La's own error against measurement, our sesquioxides in plain r²SCAN are bound too weakly by 0.4 eV for each Pr, 0.25 for Nd and 0.1 for Sm, and too strongly by up to 0.1 for Tb to Er and 0.2 for Tm.", "The steps are smaller in alloys. The energy above competing phases mostly cancels these steps. A frozen 4f shell overstates the lanthanides' contraction. In our r²SCAN tests against measured cells, insulators' volumes were typically 2% too large with Pr or Nd and 1 to 2% too small with Dy to Tm, against 0.5% too large with Y, La or Lu.", "Our PAW files hold the 4f electrons of Sm in the core, as those of a trivalent ion, so its 4f moments and levels are left out unless a method treats that shell by name."]}, "notes": ["Sm is calculated as trivalent, with its 4f electrons held in the core, so their moment and levels are left out. Its PAW file is pslibrary's, regenerated by Quantum ESPRESSO 7.5's atomic code with an added f projector that was set by agreement with VASP.", "Holding 4f in the core leaves false steps in formation energy. Beyond La's own error against measurement, our sesquioxides in plain r²SCAN are bound too weakly by 0.4 eV for each Pr, 0.25 for Nd and 0.1 for Sm, and too strongly by up to 0.1 for Tb to Er and 0.2 for Tm. Gd's and Lu's, with 4f in the valence, are 0.15 and 0.2 too weak on that scale. The steps are smaller in alloys. The energy above competing phases mostly cancels these steps. A frozen 4f shell overstates the lanthanides' contraction. In our r²SCAN tests against measured cells, insulators' volumes were typically 2% too large with Pr or Nd and 1 to 2% too small with Dy to Tm, against 0.5% too large with Y, La or Lu."], "values": {"volume_Å3_per_atom": 10.35, "density_g_per_cm3": 7.23, "band_gap_eV": 5.07, "least_direct_gap_eV": 5.09, "magnetic_order_without_4f_moments": "none"}, "structure": {"cell": {"a": 5.27, "b": 7.448, "c": 5.275}, "sites": [["Sm", "4c", 0.0268, 0.25, 0.4932], ["Al", "4a", 0, 0, 0], ["O", "4c", 0.4908, 0.25, 0.5672], ["O", "8d", 0.2245, 0.5359, 0.7252]], "relaxed_in": "r²SCAN+rVV10", "starting_structure": "a measured one from the Crystallography Open Database", "before_relaxation": {"space_group": "Pnma", "cell": {"a": 5.29, "b": 7.474, "c": 5.291}, "sites": [["Sm", "4c", 0.024, 0.25, 0.495], ["Al", "4a", 0, 0, 0], ["O", "4c", 0.4903, 0.25, 0.5644], ["O", "8d", 0.223, 0.5335, 0.7234]]}}, "measured": ["Measured at an unlisted temperature: a = 5.290 Å, b = 7.474 Å and c = 5.291 Å (Marezio et al., Journal of Solid State Chemistry 4, 11, 1972; COD 1524853). The relaxed volume is 1.0% smaller. In the measured cell, the relaxed fractional coordinates put every atom within 0.03 Å of its measured place."], "notes_on_the_results": {"notes": ["Relaxed SmAlO₃: space group Pnma, 20 atoms in the primitive cell, 10.35 Å³ per atom, 7.23 g/cm³", "Neighbours: Sm has 9 O at 2.33 to 2.85 Å [3 more O at 2.96 to 3.05 Å]. Al has 6 O (4 at 1.89 and 2 at 1.90 Å) [AlO₆ octahedron]. O1 has 2 Al at 1.90 Å (158° apart) and 3 Sm (1 at 2.33, 1 at 2.48 and 1 at 2.85 Å). O2 has 2 Al at 1.89 Å (160° apart) and 3 Sm (1 at 2.37, 1 at 2.50 and 1 at 2.67 Å). The shortest Sm–Al distance is 3.11 Å, Sm–Sm 3.68 Å and Al–Al 3.72 Å.", "Formation energy: −3.689 eV per atom, from rhombohedral Sm (space group R-3m), fcc Al (space group Fm-3m) and O₂ molecules.", "Magnetism: no moments survive from a start with parallel spins. Sm's 4f moment is left out, since its 4f electrons are held in the core.", "Band gap (r²SCAN+rVV10): 5.07 eV, indirect, from the zone-boundary point k = (0.5, 0, 0.5) to Γ. The least direct gap is 5.09 eV, at Γ. Here k is in the reciprocal axes of the conventional cell."]}, "run_times": {"this_calculation": ["The learned potential PET-OMat, first guess at the structure, which DFT may not use (20 atoms): 14 s on 4 vCPUs (AMD EPYC).", "Our DFT code, r²SCAN+rVV10 single point (20 atoms, 54 k-points, spin-polarised): 38 s on 4 vCPUs (Intel Xeon).", "Our DFT code, r²SCAN+rVV10 single point (20 atoms, 200 k-points): 5 s on 16 vCPUs (AMD EPYC).", "Our DFT code, r²SCAN+rVV10 relaxation (20 atoms, 54 k-points, 7 steps): 15 s on 16 vCPUs (AMD EPYC).", "Our DFT code, r²SCAN+rVV10 single point with band energies (20 atoms, 54 k-points, bands at 80 k-points): 5 s on 16 vCPUs (AMD EPYC).", "Our DFT code, r²SCAN+rVV10 single point with band energies (20 atoms, 54 k-points, bands at 23 k-points): 10 s on 4 vCPUs (AMD EPYC).", "Together these used 11 vCPU-minutes."]}}